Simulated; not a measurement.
{"formula": "InRhO3", "space_group": "Pnma", "property": "phonon spectrum", "method": {"name": "harmonic phonons by finite displacements in r²SCAN", "program": "Our DFT code for the forces and phonopy 4.13 for the interpolation, with our own scripts for the force constants and sums", "known_error": "In our tests of r²SCAN, 11 of 136 crystals with a measured structure had an imaginary mode, and in 7 crystals whose lowest mode was at 20i to 73i cm⁻¹, VASP's lay within 9 cm⁻¹ of it."}, "notes": ["The force constants are from frozen waves at 8 distinct wavevectors, on a superlattice that is at least 10 Å across.", "The LO–TO splitting is from Born charges and ε∞ found by perturbation theory in our DFT code with r²SCAN.", "The optical frequencies at Γ are without the shift of the longitudinal modes.", "The zone's boundary is listed only where a wave doubles the cell.", "The dispersion's lines are in the reciprocal axes of the conventional cell, and run from Γ up to the wave that doubles the primitive cell. A point with * is interpolated, which is least sure for the lowest branches, and can make a real mode imaginary. At ζ = 0 the longitudinal modes have their shift for that direction.", "A negative frequency is an imaginary one.", "Wavevectors q are in the reciprocal axes of the conventional cell.", "The remaining notes are on the crystal's structure and ground state.", "A real form can lie above another if it is made at high pressure or temperature. DFT can also misrank two forms, as r²SCAN puts rutile above anatase, and hcp Co above bcc.", "The gap of an oxide of Zn, Cd, In or tetravalent Sn in r²SCAN is often half the real one."], "caution": "Some of these results are doubtful; see the notes after them.", "structure": {"cell": {"a": 5.435, "b": 7.729, "c": 5.255}, "sites": [["In", "4c", 0.0646, 0.25, 0.4744], ["Rh", "4a", 0, 0, 0], ["O", "4c", 0.431, 0.25, 0.6374], ["O", "8d", 0.1983, 0.5775, 0.695]], "relaxed_in": "r²SCAN", "starting_structure": "a calculated one from the Materials Project"}, "values": {"has_imaginary_modes": true, "most_imaginary_frequency_cm-1": -79, "most_imaginary_at": "q = (1/2, 0, 1/2)", "highest_frequency_cm-1": 691, "optical_frequencies_at_gamma_cm-1": [23, 73, 74, 113, 116, 117, 132, 152, 154, 156, 165, 172, 180, 198, 199, 199, 203, 219, 230, 238, 242, 244, 272, 288, 296, 298, 306, 335, 337, 363, 424, 429, 455, 460, 461, 478, 488, 492, 519, 519, 536, 538, 543, 544, 559, 561, 563, 582, 589, 599, 602, 626, 633, 634, 644, 650, 653], "highest_longitudinal_frequency_at_gamma_cm-1": 691, "frequencies_at_zone_boundary_cm-1": {"q = (1/2, 0, 1/2)": [-79, -79, 77, 77, 112, 112, 114, 114, 134, 134, 145, 145, 149, 149, 173, 173, 179, 179, 199, 199, 231, 231, 256, 256, 257, 257, 278, 278, 310, 310, 375, 375, 409, 409, 453, 453, 462, 462, 467, 467, 503, 503, 512, 512, 554, 554, 557, 557, 560, 560, 593, 593, 597, 597, 634, 634, 636, 636, 654, 654], "q = (0, 0, 1/2)": [-66, -66, 79, 79, 104, 104, 127, 127, 138, 138, 145, 145, 168, 168, 183, 183, 199, 199, 208, 208, 245, 245, 249, 249, 250, 250, 277, 277, 277, 277, 346, 346, 395, 395, 445, 445, 460, 460, 492, 492, 504, 504, 512, 512, 525, 525, 545, 545, 581, 581, 598, 598, 608, 608, 633, 633, 639, 639, 653, 653], "q = (1/2, 0, 0)": [41, 41, 84, 84, 96, 96, 108, 108, 130, 130, 152, 152, 164, 164, 196, 196, 206, 206, 213, 213, 230, 230, 247, 247, 254, 254, 275, 275, 286, 286, 335, 335, 408, 408, 456, 456, 463, 463, 486, 486, 503, 503, 524, 524, 524, 524, 556, 556, 570, 570, 576, 576, 607, 607, 631, 631, 635, 635, 669, 669], "q = (0, 1/2, 1/2)": [48, 48, 100, 100, 107, 107, 125, 125, 133, 133, 147, 147, 151, 151, 192, 192, 204, 204, 213, 213, 226, 226, 231, 231, 253, 253, 265, 265, 298, 298, 339, 339, 407, 407, 433, 433, 467, 467, 494, 494, 505, 505, 513, 513, 527, 527, 543, 543, 579, 579, 593, 593, 615, 615, 628, 628, 643, 643, 648, 648], "q = (0, 1/2, 0)": [56, 56, 57, 57, 63, 63, 119, 119, 140, 140, 155, 155, 165, 165, 173, 173, 209, 209, 213, 213, 215, 215, 226, 226, 255, 255, 295, 295, 303, 303, 337, 337, 391, 391, 434, 434, 475, 475, 492, 492, 520, 520, 524, 524, 526, 526, 550, 550, 576, 576, 587, 587, 604, 604, 626, 626, 646, 646, 647, 647], "q = (1/2, 1/2, 0)": [77, 77, 77, 77, 118, 118, 118, 118, 146, 146, 146, 146, 176, 176, 176, 176, 216, 216, 216, 216, 225, 225, 225, 225, 251, 251, 251, 251, 325, 325, 325, 325, 420, 420, 420, 420, 491, 491, 491, 491, 510, 510, 510, 510, 539, 539, 539, 539, 572, 572, 572, 572, 617, 617, 617, 617, 654, 654, 654, 654], "q = (1/2, 1/2, 1/2)": [89, 89, 89, 89, 114, 114, 114, 114, 138, 138, 138, 138, 158, 158, 158, 158, 179, 179, 179, 179, 224, 224, 224, 224, 268, 268, 268, 268, 352, 352, 352, 352, 418, 418, 418, 418, 479, 479, 479, 479, 514, 514, 514, 514, 537, 537, 537, 537, 585, 585, 585, 585, 614, 614, 614, 614, 648, 648, 648, 648]}, "dispersion_cm-1": {"(ζ, 0, 0)": {"ζ = 0": [0, 0, 0, 23, 73, 74, 113, 116, 117, 134, 152, 154, 156, 165, 172, 180, 198, 199, 203, 211, 219, 230, 238, 242, 244, 278, 288, 296, 298, 312, 335, 337, 363, 424, 437, 455, 460, 461, 478, 488, 492, 519, 519, 536, 538, 543, 550, 559, 561, 563, 582, 599, 602, 602, 626, 633, 634, 650, 653, 691], "ζ = 5/24*": [-45, 33, 48, 69, 87, 110, 111, 111, 122, 130, 153, 156, 156, 158, 177, 185, 192, 198, 198, 198, 231, 236, 248, 252, 255, 278, 282, 282, 290, 311, 319, 344, 379, 422, 441, 455, 458, 465, 479, 486, 498, 514, 519, 537, 540, 543, 545, 551, 561, 564, 587, 595, 598, 606, 620, 634, 636, 646, 656, 686], "ζ = 1/4*": [-43, 39, 56, 66, 103, 108, 111, 111, 124, 129, 151, 153, 157, 163, 181, 181, 195, 196, 196, 198, 236, 237, 248, 254, 258, 276, 277, 279, 286, 313, 314, 344, 384, 421, 443, 455, 458, 466, 480, 483, 502, 512, 519, 537, 538, 539, 546, 552, 561, 564, 589, 593, 596, 608, 620, 633, 637, 645, 658, 684], "ζ = 1/2": [41, 41, 84, 84, 96, 96, 108, 108, 130, 130, 152, 152, 164, 164, 196, 196, 206, 206, 213, 213, 230, 230, 247, 247, 254, 254, 275, 275, 286, 286, 335, 335, 408, 408, 456, 456, 463, 463, 486, 486, 503, 503, 524, 524, 524, 524, 556, 556, 570, 570, 576, 576, 607, 607, 631, 631, 635, 635, 669, 669]}, "(0, ζ, 0)": {"ζ = 0": [0, 0, 0, 23, 73, 107, 113, 116, 117, 132, 152, 154, 156, 172, 180, 195, 198, 199, 199, 206, 219, 230, 238, 242, 244, 272, 288, 296, 300, 306, 335, 337, 363, 424, 429, 455, 461, 478, 488, 492, 496, 519, 519, 536, 538, 544, 559, 561, 563, 565, 582, 589, 599, 611, 626, 633, 634, 644, 650, 653], "ζ = 1/12*": [-7, 9, 20, 27, 74, 103, 115, 116, 117, 132, 153, 154, 155, 173, 179, 194, 196, 198, 201, 207, 220, 229, 236, 242, 243, 271, 289, 296, 300, 305, 335, 337, 364, 422, 427, 457, 462, 475, 487, 493, 497, 519, 519, 536, 538, 543, 553, 562, 565, 566, 583, 588, 599, 611, 624, 634, 634, 643, 650, 653], "ζ = 1/4*": [18, 27, 41, 52, 78, 89, 109, 120, 129, 136, 145, 158, 161, 174, 183, 183, 194, 201, 206, 210, 220, 224, 230, 240, 245, 267, 291, 297, 301, 305, 335, 338, 371, 416, 420, 461, 467, 471, 482, 497, 504, 519, 520, 534, 537, 540, 542, 559, 568, 576, 584, 589, 595, 615, 617, 633, 639, 643, 649, 651], "ζ = 1/2": [56, 56, 57, 57, 63, 63, 119, 119, 140, 140, 155, 155, 165, 165, 173, 173, 209, 209, 213, 213, 215, 215, 226, 226, 255, 255, 295, 295, 303, 303, 337, 337, 391, 391, 434, 434, 475, 475, 492, 492, 520, 520, 524, 524, 526, 526, 550, 550, 576, 576, 587, 587, 604, 604, 626, 626, 646, 646, 647, 647]}, "(0, 0, ζ)": {"ζ = 0": [0, 0, 0, 23, 73, 74, 113, 116, 117, 132, 152, 154, 156, 165, 172, 198, 199, 199, 203, 208, 219, 230, 238, 242, 244, 272, 288, 297, 298, 306, 337, 349, 363, 424, 429, 455, 460, 461, 478, 488, 493, 519, 519, 536, 538, 543, 544, 559, 561, 564, 582, 589, 602, 622, 633, 634, 644, 650, 653, 657], "ζ = 1/4*": [-70, 27, 61, 61, 98, 100, 115, 120, 122, 134, 140, 154, 156, 175, 177, 187, 189, 194, 201, 214, 236, 239, 239, 249, 259, 259, 283, 285, 286, 294, 340, 349, 376, 410, 446, 446, 451, 472, 473, 490, 499, 514, 518, 520, 533, 540, 548, 548, 569, 576, 589, 594, 602, 615, 634, 635, 637, 648, 653, 655], "ζ = 3/8*": [-76, -37, 65, 85, 92, 119, 120, 127, 129, 141, 145, 148, 151, 177, 179, 184, 192, 197, 198, 224, 240, 241, 245, 249, 251, 261, 276, 277, 280, 285, 343, 348, 386, 403, 444, 447, 454, 465, 481, 495, 500, 510, 511, 519, 521, 536, 543, 547, 574, 585, 589, 603, 606, 607, 633, 634, 636, 643, 653, 654], "ζ = 1/2": [-66, -66, 79, 79, 104, 104, 127, 127, 138, 138, 145, 145, 168, 168, 183, 183, 199, 199, 208, 208, 245, 245, 249, 249, 250, 250, 277, 277, 277, 277, 346, 346, 395, 395, 445, 445, 460, 460, 492, 492, 504, 504, 512, 512, 525, 525, 545, 545, 581, 581, 598, 598, 608, 608, 633, 633, 639, 639, 653, 653]}}, "density_of_states": {"bin_width_cm-1": 40, "percent_of_modes": [1, 3, 7, 9, 8, 8, 8, 4, 3, 1, 4, 6, 9, 7, 7, 7, 6, 0], "percent_imaginary": 1.2}, "mean_frequency_cm-1": null, "zero_point_energy_meV_per_atom": null, "vibrational_entropy_J_per_K_mol_atoms": null, "isochoric_heat_capacity_J_per_K_mol_atoms": null}, "ground_state": {"method": "r²SCAN", "program": "our DFT code", "energy_above_hull_meV_per_atom": 47, "magnetic_order": "none"}, "notes_on_the_results": {"notes": ["There are imaginary modes at 2 of the 8 wavevectors that were calculated. The lowest calculated mode is 79i cm⁻¹ at q = (1/2, 0, 1/2). It has 83% of its kinetic energy on O and 17% on In. O moves furthest. So the crystal would distort at 0 K, unless zero-point motion prevents it. Heat can make such a structure stable, which harmonic phonons can't show.", "The sums over the modes don't count as values, since they need every mode to be real. With every imaginary mode, which is 1.2% of all, taken as a real one of the same size, the sums over the zone give a mean frequency of 354 cm⁻¹, a zero-point energy of 65.8 meV per atom, and at 298 K an entropy of 20.1 and a heat capacity of 19.1 J/(K·mol of atoms).", "The remaining notes are on the crystal's structure and ground state.", "Another structure of this formula, one from the Materials Project in space group P2_1/c, lies 30 meV per atom below the crystal."]}, "run_times": {"this_property": ["Our DFT code, r²SCAN single point, 81 runs: from 14 s (20 atoms, 256 k-points) to 1.8 min (40 atoms, 128 k-points) on 16 vCPUs (AMD EPYC), summing to 91 min.", "Our DFT code, r²SCAN DFPT permittivity and Born charges with their ground state (20 atoms, 96 k-points, further k-points of its own for the field's response): 88 s on 16 vCPUs (AMD EPYC).", "phonopy, phonon spectrum and thermal properties from given force constants (20 atoms): 10 s on 4 vCPUs (Intel Xeon).", "phonopy, phonon density of states from given force constants (20 atoms): 2 s on 4 vCPUs (Intel Xeon).", "phonopy, phonon dispersion from given force constants (20 atoms): 2 s on 4 vCPUs (Intel Xeon).", "Together these used 25 vCPU-hours."]}}